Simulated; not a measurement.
{"series": "surface segregation, as the strain changes (dopant: Al; crystal: Ge; face: (001)-2×1; cover: none; in a cell of four dimers)", "what_changes": "the strain", "about": "These values are gathered from the members' own records, and the series may have further members that aren't given here. A pair of members is compared in the methods that have both. The methods disagree on it if two put it in opposite orders, each by more than any stated margin, and it's otherwise too close to tell if one is within that margin. Signs are counted likewise. A percentage is null where the mean size is within the margin. Agreement between methods doesn't show that they're right.", "quantities": [{"quantity": "the segregation energy from a deep layer to the lowest site in the outermost layer of the atoms that it replaces, with any cover left in place, in eV", "methods_and_checks": ["Plane-wave PAW DFT on slabs in the DFT code, with no zero-point terms. The structures were relaxed with r²SCAN+rVV10, and any other method is a single point on those. This sort of step missed our check against measurements. Against 6 measured segregation enthalpies on Si(001) and Ge(001), r²SCAN+rVV10 was off by 0.29 eV on average (53% of their mean size), and too low in 4. On the same structures the error was 0.30 eV (53%) in HSE06-D3(BJ), 0.26 eV (47%) in rev-vdW-DF2, 0.28 eV (51%) in RPBE. Of 9 differences over 0.3 eV between those cases, r²SCAN+rVV10 had the right sign in 8, and was off by 0.39 eV (72%) on average. The references are all one laboratory's, from growth that may not have reached equilibrium, and no compound was checked. RPBE has no dispersion term, so can put a state that dispersion binds, as it does a large adsorbed molecule, far too high. The methods' agreement is therefore also counted without it. "], "members": [{"member": "strained by −3.0% in its plane", "r²SCAN+rVV10": -0.33, "HSE06-D3(BJ)": -0.37, "rev-vdW-DF2": -0.21, "RPBE": -0.25}, {"member": "none", "note": "Its own record lists a doubt.", "r²SCAN+rVV10": -0.28, "HSE06-D3(BJ)": -0.44, "rev-vdW-DF2": 0.13, "RPBE": 0.2}], "agreement": {"margin": 0.03, "all methods but RPBE": {"on_each_member's_sign": {"agree": 1, "disagree": 1}, "on_each_pair's_order": {"agree": 0, "disagree": 1}}, "all methods": {"on_each_member's_sign": {"agree": 1, "disagree": 1}, "on_each_pair's_order": {"agree": 0, "disagree": 1}}, "HSE06-D3(BJ) against r²SCAN+rVV10": {"on_each_member's_sign": {"agree": 2, "disagree": 0}, "on_each_pair's_order": {"agree": 0, "disagree": 1}, "mean_difference": -0.1, "mean_absolute_difference_as_percent_of_the_mean_size": 32.8, "mean_absolute_difference_in_changes_between_members_as_percent_of_their_mean_size": 240.0}, "rev-vdW-DF2 against r²SCAN+rVV10": {"on_each_member's_sign": {"agree": 1, "disagree": 1}, "on_each_pair's_order": {"agree": 1, "disagree": 0}, "mean_difference": 0.265, "mean_absolute_difference_as_percent_of_the_mean_size": 86.9, "mean_absolute_difference_in_changes_between_members_as_percent_of_their_mean_size": 580.0}, "RPBE against r²SCAN+rVV10": {"on_each_member's_sign": {"agree": 1, "disagree": 1}, "on_each_pair's_order": {"agree": 1, "disagree": 0}, "mean_difference": 0.28, "mean_absolute_difference_as_percent_of_the_mean_size": 91.8, "mean_absolute_difference_in_changes_between_members_as_percent_of_their_mean_size": 800.0}}}, {"quantity": "the segregation energy from a deep layer to the lowest site in the second outermost layer of the atoms that it replaces, with any cover left in place, in eV", "methods_and_checks": ["Plane-wave PAW DFT on slabs in the DFT code, with no zero-point terms. The structures were relaxed with r²SCAN+rVV10, and any other method is a single point on those. This sort of step missed our check against measurements. Against 6 measured segregation enthalpies on Si(001) and Ge(001), r²SCAN+rVV10 was off by 0.29 eV on average (53% of their mean size), and too low in 4. On the same structures the error was 0.30 eV (53%) in HSE06-D3(BJ), 0.26 eV (47%) in rev-vdW-DF2, 0.28 eV (51%) in RPBE. Of 9 differences over 0.3 eV between those cases, r²SCAN+rVV10 had the right sign in 8, and was off by 0.39 eV (72%) on average. The references are all one laboratory's, from growth that may not have reached equilibrium, and no compound was checked. RPBE has no dispersion term, so can put a state that dispersion binds, as it does a large adsorbed molecule, far too high. The methods' agreement is therefore also counted without it. "], "members": [{"member": "strained by −3.0% in its plane", "r²SCAN+rVV10": -0.07, "HSE06-D3(BJ)": -0.06, "rev-vdW-DF2": -0.02, "RPBE": -0.05}, {"member": "none", "note": "Its own record lists a doubt.", "r²SCAN+rVV10": -0.02, "HSE06-D3(BJ)": -0.03, "rev-vdW-DF2": 0.04, "RPBE": 0.01}], "agreement": {"margin": 0.03, "all methods but RPBE": {"on_each_member's_sign": {"agree": 0, "disagree": 0, "too_close_to_tell": 2}, "on_each_pair's_order": {"agree": 0, "disagree": 0, "too_close_to_tell": 1}}, "all methods": {"on_each_member's_sign": {"agree": 0, "disagree": 0, "too_close_to_tell": 2}, "on_each_pair's_order": {"agree": 0, "disagree": 0, "too_close_to_tell": 1}}, "HSE06-D3(BJ) against r²SCAN+rVV10": {"on_each_member's_sign": {"agree": 1, "disagree": 0, "too_close_to_tell": 1}, "on_each_pair's_order": {"agree": 0, "disagree": 0, "too_close_to_tell": 1}, "mean_difference": 0.0, "mean_absolute_difference_as_percent_of_the_mean_size": 22.2, "mean_absolute_difference_in_changes_between_members_as_percent_of_their_mean_size": 40.0}, "rev-vdW-DF2 against r²SCAN+rVV10": {"on_each_member's_sign": {"agree": 0, "disagree": 0, "too_close_to_tell": 2}, "on_each_pair's_order": {"agree": 1, "disagree": 0}, "mean_difference": 0.055, "mean_absolute_difference_as_percent_of_the_mean_size": 122.2, "mean_absolute_difference_in_changes_between_members_as_percent_of_their_mean_size": 20.0}, "RPBE against r²SCAN+rVV10": {"on_each_member's_sign": {"agree": 1, "disagree": 0, "too_close_to_tell": 1}, "on_each_pair's_order": {"agree": 1, "disagree": 0}, "mean_difference": 0.025, "mean_absolute_difference_as_percent_of_the_mean_size": 55.6, "mean_absolute_difference_in_changes_between_members_as_percent_of_their_mean_size": 20.0}}}]}